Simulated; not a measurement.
{"formula": "Mg4B6O12S", "space_group": "I-43m", "property": "Seebeck coefficient against doping and temperature", "of": {"carriers": "holes"}, "method": {"name": "Boltzmann equation at a constant relaxation time, on r²SCAN's bands with spin–orbit coupling", "program": "The DFT code and BoltzTraP2 26.3.1", "known_error": "In our only tests with gaps over 1 eV in r²SCAN, on three oxides and TiCoSb, whose gaps reach 2.2 eV, it fell short of all 14 measured coefficients, typically by a third."}, "notes": ["BoltzTraP2 interpolated the bands from 32 k-points that symmetry leaves distinct, and misses further points near the edges by about 1 meV.", "Each mass is that of one parabolic band with as many holes and the same conductivity or Seebeck coefficient.", "While one sign of carrier conducts, the coefficient depends on how the relaxation time changes with energy, and not on its length. The second set of values has scattering in proportion to the density of states, which in doped crystals missed measurements by more, nearly always falling short, and sometimes had the wrong sign.", "Doping only moves the Fermi level in the static crystal's bands, which is crude at 10²¹ per cm³. Phonon drag and polarons are left out, and whether the crystal can be so doped or so heated isn't calculated.", "The remaining notes are on the crystal's structure and ground state.", "The gap in r²SCAN is typically 20 to 30% too narrow, by our tests."], "caution": "Some of these results are doubtful; see the notes after them.", "values": {"net_doping_per_cm3": [1e+18, 1e+19, 1e+20, 1e+21], "seebeck_coefficient_microvolt_per_K": {"300 K": [710, 512, 317, 142], "600 K": [793, 595, 397, 203], "900 K": [839, 640, 442, 246]}, "seebeck_coefficient_with_scattering_by_density_of_states_microvolt_per_K": {"300 K": [627, 430, 238, 83], "600 K": [733, 534, 337, 148], "900 K": [790, 592, 394, 199]}, "conductivity_over_relaxation_time_1e18_per_ohm_m_s": {"300 K": [0.0082, 0.082, 0.81, 7.4], "600 K": [0.0053, 0.053, 0.52, 4.7], "900 K": [0.0034, 0.034, 0.34, 3.1]}, "fermi_level_below_the_valence_band_top_eV": {"300 K": [-0.15, -0.09, -0.02, 0.06], "600 K": [-0.36, -0.24, -0.12, 0.0], "900 K": [-0.61, -0.43, -0.25, -0.07]}, "conductivity_mass_in_electron_masses": {"300 K": [3.4, 3.4, 3.5, 3.8], "600 K": [5.3, 5.3, 5.4, 5.9], "900 K": [8.3, 8.3, 8.3, 9.0]}, "seebeck_mass_in_electron_masses": {"300 K": [5.3, 5.3, 5.4, 5.6], "600 K": [5.1, 5.1, 5.1, 4.9], "900 K": [4.8, 4.8, 4.8, 4.7]}, "highest_power_factor_over_relaxation_time_1e10_W_per_m_K2_s": {"300 K": 15, "600 K": 20, "900 K": 19}, "doping_at_that_power_factor_per_cm3": {"300 K": 9e+20, "600 K": 1e+21, "900 K": 1e+21}, "seebeck_coefficient_at_that_power_factor_microvolt_per_K": {"300 K": 152, "600 K": 203, "900 K": 246}, "gap_of_these_bands_eV": 6.43}, "structure": {"cell": {"a": 7.682}, "sites": [["Mg", "8c", 0.1803, 0.1803, 0.1803], ["B", "12d", 0.25, 0.5, 0], ["O", "24g", 0.1451, 0.1451, 0.4303], ["S", "2a", 0, 0, 0]], "relaxed_in": "r²SCAN", "starting_structure": "a guess, made by putting other elements into another crystal's structure, and relaxing or resizing it with learned potentials"}, "ground_state": {"method": "r²SCAN", "program": "dft", "energy_above_hull_meV_per_atom": 0, "magnetic_order": "none"}, "notes_on_the_results": {"notes": ["The bands have a gap of 6.43 eV, against a gap of 6.44 eV without spin–orbit coupling.", "Within 0.3 eV of their top, the valence bands have maxima at Γ (one valley, shared by 2 bands), at Γ (one valley, 0.04 eV lower), at P (2 valleys, 0.25 eV lower), at H (one valley, 0.26 eV lower) and further off at other points. Valleys with a barrier of under 15 meV between them count as one.", "The highest power factor is sought among the dopings of 10¹⁷ to 10²¹ per cm³ that give the coefficient the carriers' own sign, and leave the Fermi level within 0.5 eV of the gap. At 600 and 900 K it is still rising at one of those limits."]}, "run_times": {"this_property": ["r²SCAN+SOC single point with band energies, 3 runs (23 atoms, 4×4×4 k-mesh): from 12 s (bands at 8 k-points) to 13 s (bands at 28 k-points) on 16 vCPUs, summing to 38 s.", "BoltzTraP2, band interpolation and Boltzmann transport (23 atoms, 26 bands, 32 irreducible k-points): 15 s on 4 vCPUs (AMD EPYC).", "BoltzTraP2, band interpolation and search for valleys (23 atoms, 26 bands, 32 irreducible k-points): 4 s on 4 vCPUs (AMD EPYC).", "Together these used 11 vCPU-minutes."]}}